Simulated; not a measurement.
{"formula": "ZrGe", "space_group": "Pnma", "property": "phonon spectrum", "method": {"name": "harmonic phonons by finite displacements in r²SCAN", "program": "The DFT code for the forces and phonopy 4.13 for the interpolation, with our own scripts for the force constants and sums", "known_error": "In our tests on crystals that r²SCAN makes metals without moments, the entropy at 298 K was typically 2% from the measured one and at worst 13% too low (13 crystals), the highest optical frequency at Γ, without any longitudinal shift, typically 4% and at worst 14% (14), and the zone's boundary wasn't tested."}, "notes": ["The force constants are from frozen waves at 8 distinct wavevectors, on a superlattice that is at least 7 Å across.", "The electrons are smeared by 0.15 eV, which weakens any anomaly that comes from the Fermi surface.", "On a superlattice under 10 Å across the displacements may be off by 5% or more, since it has few of the long waves on which they rest.", "The sums over the modes are given whether or not the crystal survives to each temperature, and leave out anharmonicity, thermal expansion and the electrons' part.", "The k-points can move a metal's low modes far: in our tests a denser mesh raised one by half in one metal, and made a large imaginary one real in another.", "An instability that the Fermi surface causes between the calculated wavevectors could be missed, as could a weak one to a uniform strain.", "The Debye temperature is that of a Debye spectrum with the same mean frequency, and can lie far from the usual one, which rests on the sound waves.", "The dispersion's lines are in the reciprocal axes of the conventional cell, and run from Γ up to the wave that doubles the primitive cell. A point with * is interpolated, which is least sure for the lowest branches, and can make a real mode imaginary. On a superlattice under 10 Å across, a low mode with * can be off by half or more, as one was in our test of HfVGe.", "Wavevectors q are in the reciprocal axes of the conventional cell."], "values": {"has_imaginary_modes": false, "highest_frequency_cm-1": 256, "optical_frequencies_at_gamma_cm-1": [102, 102, 110, 130, 140, 164, 168, 172, 172, 178, 198, 199, 210, 220, 222, 226, 229, 234, 247, 248, 255], "frequencies_at_zone_boundary_cm-1": {"q = (1/2, 0, 0)": [72, 72, 94, 94, 110, 110, 133, 133, 134, 134, 140, 140, 211, 211, 211, 211, 224, 224, 243, 243, 244, 244, 245, 245], "q = (0, 0, 1/2)": [75, 75, 88, 88, 133, 133, 159, 159, 164, 164, 167, 167, 187, 187, 192, 192, 214, 214, 227, 227, 239, 239, 252, 252], "q = (1/2, 0, 1/2)": [96, 96, 114, 114, 116, 116, 123, 123, 158, 158, 168, 168, 197, 197, 213, 213, 224, 224, 233, 233, 234, 234, 239, 239], "q = (0, 1/2, 0)": [101, 101, 117, 117, 124, 124, 127, 127, 165, 165, 174, 174, 192, 192, 199, 199, 223, 223, 243, 243, 245, 245, 255, 255], "q = (0, 1/2, 1/2)": [110, 110, 122, 122, 131, 131, 148, 148, 178, 178, 179, 179, 187, 187, 203, 203, 209, 209, 226, 226, 245, 245, 254, 254], "q = (1/2, 1/2, 0)": [111, 111, 111, 111, 134, 134, 134, 134, 156, 156, 156, 156, 208, 208, 208, 208, 229, 229, 229, 229, 252, 252, 252, 252], "q = (1/2, 1/2, 1/2)": [132, 132, 132, 132, 138, 138, 138, 138, 160, 160, 160, 160, 201, 201, 201, 201, 228, 228, 228, 228, 243, 243, 243, 243]}, "dispersion_cm-1": {"(ζ, 0, 0)": {"ζ = 0": [0, 0, 0, 102, 102, 110, 130, 140, 164, 168, 172, 172, 178, 198, 199, 210, 220, 222, 226, 229, 234, 247, 248, 255], "ζ = 1/8*": [19, 25, 32, 104, 105, 108, 129, 140, 151, 163, 164, 179, 183, 198, 203, 215, 219, 222, 227, 231, 235, 247, 248, 255], "ζ = 1/4*": [38, 50, 62, 98, 111, 112, 127, 133, 139, 152, 156, 168, 194, 205, 208, 216, 220, 225, 228, 236, 237, 246, 248, 253], "ζ = 3/8*": [56, 73, 87, 90, 114, 120, 121, 123, 139, 143, 146, 151, 204, 208, 214, 216, 217, 227, 235, 240, 241, 245, 247, 250], "ζ = 1/2": [72, 72, 94, 94, 110, 110, 133, 133, 134, 134, 140, 140, 211, 211, 211, 211, 224, 224, 243, 243, 244, 244, 245, 245]}, "(0, ζ, 0)": {"ζ = 0": [0, 0, 0, 102, 102, 110, 130, 140, 164, 168, 172, 172, 178, 198, 199, 210, 220, 222, 226, 229, 234, 247, 248, 255], "ζ = 1/8*": [32, 44, 59, 108, 110, 117, 127, 142, 149, 154, 160, 166, 198, 199, 209, 216, 219, 223, 224, 233, 238, 244, 247, 254], "ζ = 1/4*": [61, 84, 110, 118, 118, 127, 131, 138, 140, 146, 147, 149, 204, 206, 212, 215, 218, 226, 235, 237, 242, 243, 248, 251], "ζ = 3/8*": [85, 109, 112, 119, 127, 127, 131, 135, 137, 159, 162, 165, 189, 197, 206, 216, 220, 226, 239, 243, 244, 246, 252, 252], "ζ = 1/2": [101, 101, 117, 117, 124, 124, 127, 127, 165, 165, 174, 174, 192, 192, 199, 199, 223, 223, 243, 243, 245, 245, 255, 255]}, "(0, 0, ζ)": {"ζ = 0": [0, 0, 0, 102, 102, 110, 130, 140, 164, 168, 172, 172, 178, 198, 199, 210, 220, 222, 226, 229, 234, 247, 248, 255], "ζ = 1/8*": [21, 25, 46, 100, 104, 113, 134, 139, 163, 167, 172, 173, 179, 197, 200, 207, 219, 221, 228, 229, 236, 242, 249, 255], "ζ = 1/4*": [42, 49, 88, 96, 109, 121, 136, 144, 163, 166, 171, 176, 179, 195, 200, 203, 213, 217, 231, 235, 235, 237, 248, 256], "ζ = 3/8*": [60, 71, 87, 99, 128, 129, 138, 154, 163, 165, 170, 178, 181, 191, 194, 199, 210, 215, 229, 231, 235, 244, 245, 255], "ζ = 1/2": [75, 75, 88, 88, 133, 133, 159, 159, 164, 164, 167, 167, 187, 187, 192, 192, 214, 214, 227, 227, 239, 239, 252, 252]}}, "density_of_states": {"bin_width_cm-1": 20, "percent_of_modes": [0, 0, 1, 2, 4, 10, 13, 10, 9, 8, 15, 14, 15]}, "mean_frequency_cm-1": 178, "mean_frequency_by_element_cm-1": {"Zr": 172, "Ge": 183}, "debye_temperature_of_the_mean_frequency_K": 341, "widest_gap_cm-1": 0, "zero_point_energy_meV_per_atom": 33.0, "vibrational_free_energy_meV_per_atom": {"50 K": 33, "100 K": 30, "200 K": 14, "298 K": -14, "600 K": -140, "1000 K": -366}, "vibrational_entropy_J_per_K_mol_atoms": {"50 K": 2.0, "100 K": 9.0, "200 K": 21.9, "298 K": 31.0, "600 K": 47.8, "1000 K": 60.4}, "isochoric_heat_capacity_J_per_K_mol_atoms": {"50 K": 5.4, "100 K": 14.9, "200 K": 21.6, "298 K": 23.4, "600 K": 24.5, "1000 K": 24.8}, "isochoric_specific_heat_at_298_K_J_per_g_K": 0.285, "mean_on_site_force_constant_N_per_m": {"Zr": 173, "Ge": 156}, "rms_displacement_along_one_axis_at_298_K_Å": {"Zr": 0.065, "Ge": 0.069}, "rms_displacement_along_one_axis_at_0_K_Å": {"Zr": 0.035, "Ge": 0.038}, "rms_displacement_by_axis_at_298_K_Å": {"Zr": {"a": 0.065, "b": 0.065, "c": 0.063}, "Ge": {"a": 0.07, "b": 0.067, "c": 0.07}}}, "structure": {"cell": {"a": 7.102, "b": 3.916, "c": 5.408}, "sites": [["Zr", "4c", 0.1773, 0.25, 0.1314], ["Ge", "4c", 0.0476, 0.25, 0.6532]], "relaxed_in": "r²SCAN", "starting_structure": "a calculated one from the Materials Project"}, "ground_state": {"method": "r²SCAN", "program": "dft", "energy_above_hull_meV_per_atom": 0, "magnetic_order": "none"}, "notes_on_the_results": {"notes": ["The zone's boundary is listed only where a wave doubles the cell. The softest mode there has 50% of its kinetic energy on Ge and 50% on Zr, and moves the atoms mostly along c. Ge moves furthest.", "The spectrum has no gap wider than 6 cm⁻¹."]}, "run_times": {"this_property": ["r²SCAN single point (8 atoms, 640 k-points): 16 s on 4 vCPUs (AMD EPYC).", "r²SCAN single point, 32 runs: from 15 s (8 atoms, 640 k-points) to 2.2 min (16 atoms, 320 k-points) on 16 vCPUs, summing to 23 min.", "phonopy, phonon spectrum and thermal properties from given force constants (8 atoms): 2 s on 4 vCPUs (AMD EPYC).", "phonopy, phonon density of states from given force constants (8 atoms): 2 s on 4 vCPUs (AMD EPYC).", "phonopy, phonon dispersion from given force constants (8 atoms): 1 s on 4 vCPUs (AMD EPYC).", "Together these used 6.2 vCPU-hours."]}}